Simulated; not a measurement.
{"formula": "CaAl2Si3O10", "space_group": "Cc", "property": "band gap under pressure", "method": {"name": "r²SCAN, from cells of slightly less and more volume with the shape and atoms relaxed, at 0 K", "program": "dft", "known_error": "In our tests of r²SCAN on nine mostly stiff crystals without moments, the gap's dE/d ln V was on average 1.0 eV from the measured one and its dE/dP 7 meV per GPa, though a soft crystal's error per GPa can be many times that."}, "notes": ["The remaining notes are on the crystal's structure and ground state.", "The gap in r²SCAN is typically 20 to 30% too narrow, by our tests."], "values": {"gap_slope_with_pressure_meV_per_GPa": 112, "gap_slope_with_log_volume_eV": -4.2, "least_direct_gap_slope_with_log_volume_eV": -4.11, "hydrostatic_bulk_modulus_GPa": 37.5}, "structure": {"cell": {"a": 6.537, "b": 16.21, "c": 8.981, "beta": 106.39}, "sites": [["Ca", "4a", 0, 0.1147, 0], ["Al", "4a", 0.0192, 0.4001, 0.3693], ["Al", "4a", 0.371, 0.151, 0.4375], ["Si", "4a", 0.0735, 0.1129, 0.6615], ["Si", "4a", 0.191, 0.4884, 0.1134], ["Si", "4a", 0.1971, 0.2657, 0.1932], ["O", "4a", 0.028, 0.4359, 0.981], ["O", "4a", 0.0323, 0.2621, 0.0202], ["O", "4a", 0.1007, 0.3037, 0.3236], ["O", "4a", 0.1616, 0.4146, 0.5656], ["O", "4a", 0.1775, 0.1408, 0.5326], ["O", "4a", 0.1761, 0.463, 0.2827], ["O", "4a", 0.2411, 0.0949, 0.8323], ["O", "4a", 0.2567, 0.1691, 0.2361], ["O", "4a", 0.4097, 0.3203, 0.1995], ["O", "4a", 0.4429, 0.4744, 0.1106]], "relaxed_in": "r²SCAN", "starting_structure": "a calculated one from the Open Quantum Materials Database"}, "ground_state": {"method": "r²SCAN", "program": "dft", "energy_above_hull_meV_per_atom": 83, "band_gap_eV": 5.38, "magnetic_order": "none"}, "notes_on_the_results": {"notes": ["With 2% less and more volume (steps of 0.02 in ln V), and the shape and atoms relaxed, the pressure changes by +0.85 and −0.65 GPa, which is a bulk modulus of 37.5 GPa. Each 1% of volume changes a by 0.05%, b by 0.61% and c by 0.31%, and the angles too.", "The r²SCAN gap changes by +81 meV when squeezed and by −87 meV when stretched, so dE/d ln V is −4.20 eV and dE/dP is 111.9 meV per GPa.", "The least direct gap changes by +78 meV when squeezed and by −86 meV when stretched, so its dE/d ln V is −4.11 eV and its dE/dP is 109.5 meV per GPa."]}, "run_times": {"this_property": ["r²SCAN relaxation in a fixed cell, 9 runs (32 atoms, 96 k-points): from 30 s (4 steps) to 64 s (6 steps) on 16 vCPUs (AMD EPYC), summing to 6.9 min.", "r²SCAN single point with band energies, 3 runs (32 atoms, 24 k-points, bands at 53 k-points): 18 to 26 s each on 16 vCPUs (AMD EPYC), summing to 68 s.", "Together these used 2.1 vCPU-hours."]}}